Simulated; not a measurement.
{"formula": "MnV5O12", "space_group": "C2", "property": "surface energy and work function", "of": {"face": "(1 0 0)", "termination": "3 O, with O at 0.14 Å, 2 V at 0.60 Å and 2 O at 2.31 Å beneath it as cut"}, "method": {"name": "r²SCAN on a slab", "program": "dft", "known_error": "In our r²SCAN tests on four faces of Fe and Ni, work functions were 0.25 to 1.0 eV too low, and Fe's mean surface energy matched measurement; other magnets' are untested."}, "notes": ["The slab was started in the crystal's magnetic order, and no other was tried at the face.", "The surface stress is rough: in our test on one face of a metal, it went from 0.8 to 1.9 N/m with the mesh and the thickness.", "The moments are sizes, for each element's outermost atoms, however deep those lie. Each is within a sphere whose radius is about 0.4 of its atom's shortest bond, so a change in that bond at the face changes the value by that alone.", "The cut isn't flat, but goes round some atoms.", "The cut breaks 3.9 Mn–O (2.03 Å) and 3.9 V–O (1.96 Å) bonds per nm², for the two new faces together.", "In r²SCAN+U (U = 1.7 eV on Mn and 1 eV on V) the crystal has a gap of 0.35 eV. Here it's relaxed and cut without the U, which our slabs keep only for closed shells, or for magnets with a clear gap. The slab's d or f electrons may still have settled in other orbitals than the crystal's, which isn't checked directly.", "The slab's atoms weren't shaken in DFT, so any distortion that orders the orbitals at the face may have been missed. In our tests with a U on six faces whose ions have a choice of orbitals, shaking lowered two surface energies, by 12 and 23%.", "The slab is bare and stoichiometric. A learned potential (PET-OMat) chose its cut and starting positions, from which r²SCAN relaxed it, with its middle held. A reconstruction may have been missed, and no other thickness was tried.", "The remaining notes are on the crystal's structure and ground state.", "r²SCAN can choose the wrong magnetic order, or give one to a crystal that really has none."], "caution": "Some of these results are doubtful; see the notes after them.", "values": {"surface_energy_J_per_m2": 0.71, "work_function_eV": 5.88, "tensile_surface_stress_averaged_over_directions_N_per_m": -0.1, "outer_atoms_move_out_from_slab_middle_A": {"O": {"least": -0.05, "greatest": 0.14}}, "moment_within_spheres_of_topmost_atoms_μB": {"V": 0.08, "Mn": 4.0}, "their_moment_within_spheres_in_the_crystal_μB": {"V": 0.29, "Mn": 3.92}}, "structure": {"cell": {"a": 9.967, "b": 8.981, "c": 5.769, "beta": 110.43}, "sites": [["Mn", "2a", 0, -0.0029, 0], ["V", "2b", 0, 0.8225, 0.5], ["V", "4c", 0.2005, 0.4987, 0.4881], ["V", "4c", 0.2039, 0.3177, 0.9961], ["O", "4c", 0.1136, 0.836, 0.8716], ["O", "4c", 0.116, 0.9864, 0.403], ["O", "4c", 0.134, 0.4188, 0.1908], ["O", "4c", 0.1368, 0.6723, 0.4751], ["O", "4c", 0.1435, 0.3931, 0.6959], ["O", "4c", 0.1528, 0.1419, 0.9864]], "relaxed_in": "r²SCAN", "starting_structure": "a calculated one from the Alexandria database", "slab": {"atoms": 54, "thickness_A": 14.0, "surface_cell": {"a": 5.77, "b": 8.98, "gamma": 90.0}}}, "ground_state": {"method": "r²SCAN", "program": "dft", "energy_above_hull_meV_per_atom": 34, "magnetic_order": "ferromagnetic"}, "notes_on_the_results": {"notes": ["Relaxing moves O atoms by up to 1.0 Å, so the values are of a face that has rearranged, and may no longer end as it was cut.", "Another cut of this face gives 0.58 J/m², as the mean of its two sides.", "The remaining notes are on the crystal's structure and ground state.", "Without a U, the gap in r²SCAN of a compound with moments on an open d shell can be several times too narrow."]}, "run_times": {"this_property": ["The learned potential PET-OMat, first guess at the structure, which DFT may not use (18 atoms): 14 s on 4 vCPUs (Intel Xeon).", "The learned potential PET-OMat, screening and relaxations of candidate slabs, 4 runs: from 99 s (at most 96 atoms, 1 face) to 6.6 min (at most 96 atoms, 12 faces) on 16 vCPUs (AMD EPYC), summing to 16 min.", "r²SCAN relaxation in a fixed cell, 6 runs (spin-polarised, cell with vacuum): from 1.7 min (36 atoms, 42 k-points, 6 steps) to 14 min (72 atoms, 18 k-points, 10 steps) on 16 vCPUs, summing to 41 min.", "r²SCAN single point, 10 runs (spin-polarised): from 1.7 min (36 atoms, 90 k-points, cell with vacuum) to 15 min (72 atoms, 45 k-points, cell with vacuum) on 16 vCPUs, summing to 59 min.", "Together these used 31 vCPU-hours.", "These runs were for 6 cuts of its faces together."]}}